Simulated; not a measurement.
{"formula": "LiTl3O2", "space_group": "C2/m", "property": "band gap", "method": {"name": "HSE06, without phonons or spin–orbit coupling, but for the values that name the coupling", "program": "dft", "known_error": "In our tests on 150 semiconductors to which it gave 1 to 4 eV, HSE06 missed the measured gap by 0.3 eV on average, and was up to about 1 eV too narrow in ionic ones."}, "notes": ["HSE06's band edges were sought on its k-mesh, at points where the ground state's bands lie at or near their edges, and where its own levels pointed to a narrower gap. So a place that symmetry doesn't fix is usually taken from those bands, and is only rough.", "The change that spin–orbit coupling makes to the gap is from HSE06 made self-consistent with it.", "Coordinates of k are in the reciprocal axes of the conventional cell."], "structure": {"cell": {"a": 16.667, "b": 3.331, "c": 8.884, "beta": 109.25}, "sites": [["Li", "4i", 0.0426, 0, 0.1295], ["Tl", "4i", 0.1525, 0, 0.466], ["Tl", "4i", 0.3132, 0, 0.8913], ["Tl", "4i", 0.4367, 0, 0.2651], ["O", "4i", 0.0823, 0, 0.9456], ["O", "4i", 0.4166, 0, 0.7393]], "relaxed_in": "r²SCAN+rVV10", "starting_structure": "a calculated one from the Alexandria database"}, "values": {"band_gap_eV": 1.16, "gap_type": "indirect", "valence_top_at": "near k = (0, 0.37, 0)", "conduction_bottom_at": "near k = (0.02, 0.45, 0.49)", "least_direct_gap_eV": 1.39, "least_direct_gap_at": "near k = (0.02, 0.45, 0.49)", "band_gap_with_spin_orbit_eV": 1.12, "least_direct_gap_with_spin_orbit_eV": 1.35}, "ground_state": {"method": "r²SCAN+rVV10", "program": "dft", "energy_above_hull_meV_per_atom": 22, "band_gap_eV": 0.95, "band_gap_with_spin_orbit_eV": 0.9, "magnetic_order": "none"}, "run_times": {"this_property": ["HSE06 single point with band energies, 2 runs (12 atoms): 10 s (15 k-points, bands at 2 k-points) and 25 s (81 k-points, bands at 9 k-points) on 16 vCPUs (AMD EPYC).", "HSE06+SOC single point with band energies (12 atoms, 15 k-points, bands at 2 k-points): 49 s on 16 vCPUs (AMD EPYC).", "Together these used 22 vCPU-minutes."]}}